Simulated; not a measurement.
{"reaction": "SnCl3(StBu) → SnCl3 + StBu", "what": "Loss of StBu from (tert-butanethiolato)trichlorotin as a radical, in the gas", "ligands": {"StBu": "tert-butanethiolato"}, "about": "Each species is calculated as one uncharged molecule in vacuum, in its lowest form found, whatever its form in a real solid, liquid or vapour. Molecules are chosen to fill series, and some have never been made.", "series": ["Loss of StBu from MCl3(StBu) as a radical, in the gas", "Loss of X from SnCl3X as a radical, in the gas"], "method": {"program": "The DFT code, in Gaussian basis sets, with all electrons and scalar relativity (X2C).", "structures": "Shapes, conformers and spins were searched with the learned potential OrbMol-v2. The lowest few of each spin were then relaxed in PBE0-D3(BJ), which also gave the harmonic vibrations. That used x2c-TZVPPall on C and H, and the energies' basis on other atoms.", "energies": "Single points on those structures, each with a search for lower electronic states, in x2c-TZVPPall (quadruple zeta from K on) with added diffuse functions, and with no counterpoise correction. Open shells are unrestricted, and so is a singlet where that lowers it. Each species has the spin that is lowest in ωB97M-V, which is the main method. ωB97M(2) is a double hybrid.", "CCSD(T)": "On restricted Hartree–Fock orbitals, in x2c-TZVPPall, plus MP2's change on going to x2c-QZVPPall with added diffuse functions. Hf to Hg instead have cc-pwCVTZ-PP and cc-pwCVQZ-PP, with core potentials. The valence is correlated, with any shells just under it, and the rest is frozen. It isn't extrapolated to a complete basis.", "thermal_terms": "An ideal gas at 1 bar, of rigid rotors with PBE0-D3(BJ)'s unscaled harmonic vibrations. The entropy of modes under about 100 cm⁻¹ is damped by Grimme's formula. Only one conformer counts, so entropies and free energies of floppy molecules are rough. All the methods share these terms, and the spin–orbit shift.", "charges_and_bond_orders": "Intrinsic charges and spin populations come from the DFT code's own form of intrinsic atomic orbitals, and bond orders are Wiberg–Mayer indices in similar orbitals.", "spin_orbit_coupling": "Its shift is that of self-consistent two-component PBE0, in a triple-zeta basis with spin–orbit core potentials on heavy atoms. A light degenerate radical has its first-order lowering instead, and a free F, Cl or Br atom has its hydride's shift plus that lowering (an atom's from the DFT code's built-in PBE atom)."}, "check_against_measurements": "This reaction counts as unchecked, as the check had too few cases like it. On 36 measured main-group bond enthalpies (nearly all to H, halogens or alkyls, and none of them to Ga or In), ωB97M-V is off by a mean of 10 kJ/mol (3.1%), and passes the marks that were set beforehand.", "check_of_the_search": "Of 139 random reactions that were searched again, with 2.5 times the effort and other random starts, 0 of 263 species and 2 of 32 saddles came out over 4 kJ/mol lower. The largest fall in a barrier was 41 kJ/mol (13%). The reaction enthalpies moved by a mean of 0.1 kJ/mol (0.04%). That leaves out 1 whose repeat hadn't ended.", "products_less_reactants": {"enthalpy_at_298_K_kJ_per_mol": {"ωB97M-V": 276.5, "PBE0-D3(BJ)": 269.7, "r²SCAN-D4": 260.0, "ωB97M(2)": 283.8, "CCSD(T)": 280.7}, "agreement": "The 5 values agree on its sign. They span 24 kJ/mol, or 9% of ωB97M-V's.", "its_parts_kJ_per_mol": {"ωB97M-V electronic energy": 286.0, "spin–orbit shift": -2.2, "PBE0-D3(BJ) zero-point energy": -7.6, "heating to 298 K": 0.4}, "PBE0-D3(BJ)_entropy_at_298_K_J_per_mol_K": 182, "ωB97M-V_Gibbs_energy_at_1_bar_kJ_per_mol": {"298 K": 222, "500 K": 183, "700 K": 144}, "D3(BJ)_dispersion's_part_of_PBE0's_value_kJ_per_mol": 20.8}, "the_broken_bond_in_PBE0-D3(BJ)": {"ligand": "StBu", "distances_Å": {"Sn–S": 2.356}, "bond_order": 0.96, "relaxed_force_constant_N_per_m": 210, "ligand's_intrinsic_charge_e": -0.12, "ligand's_Bader_charge_e": -0.27, "electronic_energy_to_part_the_unrelaxed_fragments_kJ_per_mol": 282, "their_relaxation_afterwards_kJ_per_mol": {"the rest": -1, "the ligand": -3}}, "ceilings_on_the_rate": {"method": "A rough ceiling, as no path was searched: the equilibrium constant, times the rate at which the two products would rejoin if every collision of hard spheres 5 Å across did so, and at most kT/h. A barrier to rejoining, a change of spin or the need to line up makes the real rate lower, perhaps by powers of ten. It's the forward rate alone, in the high-pressure limit, so a small molecule at a reactor's pressure can be far slower, and a surface far faster. The rates aren't checked against measurements, and an error of 10 kJ/mol changes one 8-fold at 300 °C. The methods share their entropies, whose error can be tenfold too, and isn't in the spread.", "200 °C": {"log10_of_the_rate_per_s": {"ωB97M-V": -11.1, "PBE0-D3(BJ)": -10.3, "r²SCAN-D4": -9.3, "ωB97M(2)": -11.9, "CCSD(T)": -11.6}, "spread_across_methods_in_powers_of_ten": 2.6, "in_ωB97M-V": {"set_by": "the products' parting", "ΔH_kJ_per_mol": 275, "log10_of_the_prefactor_of_exp(−ΔH/RT)_per_s": 19.2}}, "300 °C": {"log10_of_the_rate_per_s": {"ωB97M-V": -5.7, "PBE0-D3(BJ)": -5.1, "r²SCAN-D4": -4.2, "ωB97M(2)": -6.4, "CCSD(T)": -6.1}, "spread_across_methods_in_powers_of_ten": 2.2, "in_ωB97M-V": {"set_by": "the products' parting", "ΔH_kJ_per_mol": 274, "log10_of_the_prefactor_of_exp(−ΔH/RT)_per_s": 19.2}}, "400 °C": {"log10_of_the_rate_per_s": {"ωB97M-V": -2.0, "PBE0-D3(BJ)": -1.4, "r²SCAN-D4": -0.7, "ωB97M(2)": -2.5, "CCSD(T)": -2.3}, "spread_across_methods_in_powers_of_ten": 1.8, "in_ωB97M-V": {"set_by": "the products' parting", "ΔH_kJ_per_mol": 272, "log10_of_the_prefactor_of_exp(−ΔH/RT)_per_s": 19.2}}}, "species": [{"species": "SnCl3(StBu)", "name": "(tert-butanethiolato)trichlorotin", "formula": "C4H9Cl3SSn", "spin": "singlet", "starts_relaxed": {"by the learned potential": 24, "by DFT, until clearly higher": 2}, "in_PBE0-D3(BJ)": {"bonds_to_the_centre": [{"ligand": "Cl", "count": 2, "distances_Å": {"Sn–Cl": 2.316}, "bond_order": 0.8, "relaxed_force_constant_N_per_m": 223, "ligand's_intrinsic_charge_e": -0.36}, {"ligand": "Cl", "count": 1, "distances_Å": {"Sn–Cl": 2.304}, "bond_order": 0.84, "relaxed_force_constant_N_per_m": 237, "ligand's_intrinsic_charge_e": -0.34}, {"ligand": "StBu", "count": 1, "distances_Å": {"Sn–S": 2.356}, "bond_order": 0.96, "relaxed_force_constant_N_per_m": 210, "ligand's_intrinsic_charge_e": -0.12}], "angles_degrees": {"Cl–Sn–Cl": [105, 106, 108], "Cl–Sn–S": [108, 115]}, "centre's_charge_e": {"intrinsic": 1.18, "Bader": 1.92}, "dipole_moment_D": 4.02, "highest_filled_level_eV": -7.72, "orbital_gap_eV": 5.18, "zero_point_energy_kJ_per_mol": 334.6, "entropy_at_298_K_J_per_mol_K": 497, "strongest_harmonic_infrared_bands_[cm⁻¹,km/mol]": [[378, 60], [388, 73], [1181, 78], [1398, 30], [3125, 27]], "atoms_Å": "Sn 0.000 0.000 0.000; Cl 2.010 -0.041 1.151; Cl 0.578 0.482 -2.187; Cl -1.210 1.804 0.768; C 0.556 -3.631 1.336; C -0.166 -3.354 0.028; C 0.816 -3.098 -1.101; C -1.094 -4.509 -0.330; S -1.337 -1.923 0.257; H -0.153 -3.817 2.143; H 1.186 -4.518 1.219; H 1.196 -2.797 1.624; H 0.307 -2.811 -2.021; H 1.388 -4.010 -1.292; H 1.540 -2.321 -0.843; H -1.843 -4.676 0.446; H -1.606 -4.327 -1.275; H -0.500 -5.421 -0.428"}}, {"species": "SnCl3", "name": "tin trichloride", "formula": "Cl3Sn", "spin": "doublet", "⟨S²⟩_in_ωB97M-V": 0.755, "starts_relaxed": {"by the learned potential": 16, "by DFT, until clearly higher": 3}, "in_PBE0-D3(BJ)": {"bonds_to_the_centre": [{"ligand": "Cl", "count": 3, "distances_Å": {"Sn–Cl": 2.331}, "bond_order": 0.89, "relaxed_force_constant_N_per_m": 207, "ligand's_intrinsic_charge_e": -0.33}], "angles_degrees": {"Cl–Sn–Cl": [108]}, "centre's_charge_e": {"intrinsic": 1.0, "Bader": 1.58}, "centre's_intrinsic_spin_population": 0.59, "dipole_moment_D": 1.97, "highest_filled_level_eV": -7.72, "orbital_gap_eV": 2.65, "zero_point_energy_kJ_per_mol": 8.3, "entropy_at_298_K_J_per_mol_K": 348, "strongest_harmonic_infrared_bands_[cm⁻¹,km/mol]": [[118, 6], [345, 10], [366, 146]], "atoms_Å": "Sn 0.000 0.000 0.000; Cl -1.473 1.237 1.317; Cl 0.089 1.012 -2.099; Cl 2.119 0.175 0.958"}}, {"species": "StBu", "name": "tert-butanethiyl radical", "formula": "C4H9S", "smiles": "CC(C)(C)[S]", "spin": "doublet", "⟨S²⟩_in_ωB97M-V": 0.753}], "run_times": ["search over shapes, conformers and spins, with the learned potential OrbMol-v2, 3 runs (4 to 18 atoms): 17 to 86 s each on 4 vCPUs (AMD EPYC).", "PBE0-D3(BJ) relaxations and vibrations, in the DFT code (18 atoms): 382 s on 8 vCPUs (AMD EPYC).", "single points in four functionals, with PBE0's charges and bond orders, in the DFT code (18 atoms): 167 s on 8 vCPUs (AMD EPYC).", "PBE0-D3(BJ) relaxations and vibrations, in the DFT code, 2 runs (4 to 14 atoms): 130 to 277 s each on 4 vCPUs (AMD EPYC).", "single points in four functionals, with PBE0's charges and bond orders, in the DFT code, 2 runs (4 to 14 atoms): 46 to 138 s each on 4 vCPUs (AMD EPYC).", "PBE0 single points without and with spin–orbit coupling, in the DFT code (18 atoms): 28 s on 8 vCPUs (AMD EPYC).", "CCSD(T) in a triple-zeta basis, and MP2 in a quadruple-zeta one, in the DFT code (18 atoms): 516 s on 32 vCPUs (AMD EPYC).", "PBE0 single points without and with spin–orbit coupling, in the DFT code, 2 runs (4 to 14 atoms): 43 to 82 s each on 4 vCPUs (AMD EPYC).", "CCSD(T) in a triple-zeta basis, and MP2 in a quadruple-zeta one, in the DFT code (4 atoms): 57 s on 8 vCPUs (AMD EPYC).", "CCSD(T) in a triple-zeta basis, and MP2 in a quadruple-zeta one, in the DFT code (14 atoms): 287 s on 16 vCPUs (AMD EPYC).", "PBE0-D3(BJ) single points of the two unrelaxed fragments, in the DFT code (14 atoms): 12 s on 8 vCPUs (AMD EPYC)."]}